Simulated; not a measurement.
{"formula": "NiIr5", "space_group": "Cmmm", "property": "orbital make-up of the electronic states", "method": {"name": "r²SCAN, with Löwdin's projections of the states", "program": "our DFT code", "known_error": "In our tests on 61 crystals, our DFT code and VASP agreed within 0.05 eV on a centre and 1 point on a share nine times in ten, but another choice of orbitals often changes a share by 10 to 60% of itself, and typically moves a centre by 0.1 eV, or by 0.3 for an early metal's d and 0.7 for a metal's p."}, "notes": ["Our DFT code projects the states on free atoms' orbitals, made orthogonal by Löwdin's method, and our own script averages over energy, so counts and shares are approximate.", "A shell's centre is the mean energy of the middle 80% of its filled states, over all its element's atoms, and its marks are the means around their 10% and 90% points. Its count includes its share of the bonds, so a formally empty shell has one too.", "Energies are from the Fermi level, and states are counted down to −12 eV. A shell may have gaps between its marks, so its centre is a mean and needn't be a level. Weight in a distant band can pull a mark far out, and the centre too.", "Densities of states are of both spins, and are converged to about 5%, except beside narrow peaks and in dips. Those at the Fermi level are averaged over about 0.1 eV, so beside a steep edge they take in its tail.", "The rest of the states lies in shells that aren't named, such as most elements' outer s, or in no orbital, as between the atoms. Most metals' empty p shells aren't projected on, so their neighbours' counts and shares take in part of that weight.", "These states are calculated without spin–orbit coupling, which would split Ir 5d.", "The remaining notes are on the crystal's structure and ground state.", "r²SCAN can give a metal moments that are too large, or that the real one lacks, and can choose the wrong order."], "caution": "The crystal's structure or ground state is in some doubt; see the notes after the results.", "structure": {"cell": {"a": 3.813, "b": 11.397, "c": 3.793}, "sites": [["Ni", "2a", 0, 0, 0], ["Ir", "2c", 0.5, 0, 0.5], ["Ir", "4i", 0, 0.3311, 0], ["Ir", "4j", 0, 0.1636, 0.5]], "relaxed_in": "r²SCAN", "starting_structure": "a calculated one from the Alexandria database"}, "values": {"filled_shells": {"Ni 3d": {"electrons_per_atom": 8.7, "centre_eV": -2.26, "lower_mark_eV": -4.4, "upper_mark_eV": -0.7}, "Ir 5d": {"electrons_per_atom": 7.9, "centre_eV": -3.89, "lower_mark_eV": -6.8, "upper_mark_eV": -0.9}}, "states_at_the_fermi_level_per_eV_per_atom": 1.0, "mean_states_per_eV_per_atom_in_ranges_from_the_fermi_level": {"−1.5 to 0 eV": 1.09, "−0.3 to 0 eV": 1.07, "0 to 0.3 eV": 1.07, "0 to 1.5 eV": 0.96}, "shares_at_the_fermi_level_percent": {"Ir 5d": 78, "Ni 3d": 17, "the rest": 5}, "states_at_the_fermi_level_per_eV_per_atom_of_its_element": {"Ni 3d": 1.0, "Ir 5d": 0.94}}, "ground_state": {"method": "r²SCAN", "program": "our DFT code", "energy_above_hull_meV_per_atom": 49, "magnetic_order": "ferromagnetic", "kind_of_order_is_decided_in_this_method": false}, "notes_on_the_results": {"notes": ["Within 1.5 eV of the Fermi level the density of states, per eV and atom and averaged over about 0.1 eV, is highest (1.43) at the lower end of that range. Within 1.5 eV of the Fermi level it is lowest (0.50) at the upper end of that range.", "The remaining notes are on the crystal's structure and ground state.", "Another structure of this formula, one from Alexandria in space group Pmmn, lies 11 meV per atom below the crystal.", "The magnetic order is undecided, since the lowest states are too close to rank with confidence."]}, "run_times": {"this_property": ["Our DFT code, r²SCAN single point with density of states (6 atoms, 900 k-points, 5,508-point k-mesh for the density of states, spin-polarised): 64 s on 16 vCPUs (AMD EPYC)."]}}